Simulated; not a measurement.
{"formula": "Co6NiRh", "space_group": "Amm2", "property": "plasma frequency and Fermi velocity", "method": {"name": "r²SCAN", "program": "The DFT code and BoltzTraP2 26.3.1", "known_error": "In our tests on 28 metals, its plasma frequencies missed the measured ones by 13% in the median and were mostly too high, most of all in the magnets Fe and FeSn, at 1.7 and 2.6 times the measured."}, "notes": ["BoltzTraP2 interpolated the bands from 350 irreducible k-points. The sums over the Fermi surface are at 300 K, without spin–orbit coupling. The plasma frequency is Drude's, unscreened. All electrons are taken to have one mean free path λ, which isn't calculated. Correlations that make electrons heavier are left out.", "These are the figures of the magnetic order that is given, and can change much with that order.", "The remaining notes are on the crystal's structure and ground state.", "r²SCAN puts the magnetic metals Cr, Fe and Co too low in energy beside many of their compounds, so one that has been made can seem unstable, most of all where that element is among its competing phases.", "r²SCAN can give a metal moments that are too large, or that the real one lacks, and can choose the wrong order."], "caution": "The crystal's structure or ground state is in some doubt; see the notes after the results.", "structure": {"cell": {"a": 3.524, "b": 7.153, "c": 7.168}, "sites": [["Co", "2a", 0, 0, 0], ["Co", "2b", 0.5, 0, 0.2441], ["Co", "4d", 0, 0.2426, 0.2426], ["Co", "4e", 0.5, 0.2497, 0.994], ["Ni", "2a", 0, 0, 0.4859], ["Rh", "2b", 0.5, 0, 0.7428]], "relaxed_in": "r²SCAN", "starting_structure": "a calculated one from the Alexandria database"}, "values": {"plasma_frequency_eV": 6.16, "rms_fermi_velocity_1e5_m_per_s": 4.37, "resistivity_times_mean_free_path_1e-16_ohm_m2": 7.73, "lowest_plasma_frequency_eV": 6.11, "highest_plasma_frequency_eV": 6.22, "resistivity_times_mean_free_path_along_best_axis_1e-16_ohm_m2": 6.93, "resistivity_times_mean_free_path_along_worst_axis_1e-16_ohm_m2": 8.38, "spin_polarisation_of_current_percent": 54}, "ground_state": {"method": "r²SCAN", "program": "dft", "energy_above_hull_meV_per_atom": 32, "magnetic_order": "ferromagnetic"}, "notes_on_the_results": {"notes": ["The plasma frequency is 6.22 eV along a, 6.14 along c and 6.11 along b, with a root mean square of 6.16.", "The resistivity times λ is 6.93 × 10⁻¹⁶ Ω m² along a, 8.02 along c and 8.38 along b, with a harmonic mean of 7.73.", "The mean plasma frequency is 5.40 eV for the majority spin and 2.96 eV for the minority spin, which add in squares. In these sums the two spins have 0.14 and 0.71 states per eV and atom, with root-mean-square velocities of 9.34 and 2.30 × 10⁵ m/s. With one relaxation time, the current's spin polarisation is 54%, in favour of the majority spin.", "The remaining notes are on the crystal's structure and ground state.", "The ground state leaves out spin–orbit coupling, which is strong on Rh, and can change or remove the moments, and with them the order and any gap."]}, "run_times": {"this_property": ["r²SCAN single point with band energies, 3 runs (8 atoms, 1,008 k-points, spin-polarised): from 56 s (bands at 320 k-points) to 91 s (bands at 350 k-points) on 16 vCPUs (Intel Xeon), summing to 3.5 min.", "BoltzTraP2, band interpolation and Boltzmann transport, 2 runs (8 atoms, 23 bands): 44 s (142 irreducible k-points) and 44 s (350 irreducible k-points) on 4 vCPUs (AMD EPYC).", "Together these used 63 vCPU-minutes."]}}